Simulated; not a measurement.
{"formula": "BaGa2Te4", "space_group": "Cccm", "property": "relaxed structure and formation energy", "method": {"name": "r²SCAN+rVV10", "program": "dft", "known_error": "On compounds with a large volume per atom in our tests, it missed measured formation enthalpies by 0.06 eV per atom and volumes by 1.7% on average. Its competing phases and elements may have used one too. Put on one zero, their energies agreed within 0.13 meV per atom in nine of ten, but about one magnetic run in fifty ended in another state."}, "notes": ["A learned potential took the relaxation's first steps, and DFT finished it. No distortion of lower symmetry was looked for, except any that an order of spins or orbitals brings, so the crystal may be unstable against one.", "The values with spin–orbit coupling rest on a further run, with no atom moved. All the others leave it out.", "The hull is built from a list of measured and predicted phases of these elements, in the same method. Most of those were relaxed by a learned potential and then loosely by DFT, which in a few left the potential's cell as it was.", "A label such as Te1 counts that element's sites, in the structure's order.", "The formation energy is relative to bcc Ba, α-Ga and trigonal Te.", "Without spin–orbit coupling, a narrow gap in r²SCAN+rVV10 of a compound of Sb, Te, Hg or Tl can be too wide as well as too narrow.", "With spin–orbit coupling a gap in r²SCAN+rVV10 is usually too narrow, so it needn't be nearer the real one than the gap without."], "structure": {"cell": {"a": 6.743, "b": 12.023, "c": 12.06}, "sites": [["Ba", "4a", 0, 0, 0.25], ["Ga", "8l", 0.0007, 0.2551, 0], ["Te", "8k", 0.25, 0.25, 0.1686], ["Te", "8l", 0.2433, 0.9186, 0]], "relaxed_in": "r²SCAN+rVV10", "before_relaxation": {"source": "a calculated one from the Alexandria database", "space_group": "Cccm", "cell": {"a": 6.82, "b": 12.235, "c": 12.308}, "sites": [["Ba", "4a", 0, 0, 0.25], ["Ga", "8l", 0.001, 0.2571, 0], ["Te", "8k", 0.25, 0.25, 0.1676], ["Te", "8l", 0.238, 0.9177, 0]]}}, "values": {"formation_energy_eV_per_atom": -0.931, "energy_above_hull_meV_per_atom": 0, "cohesive_energy_eV_per_atom": 3.55, "band_gap_eV": 0.82, "gap_is_direct": false, "least_direct_gap_eV": 0.89, "density_g_per_cm3": 5.35, "volume_Å3_per_atom": 34.92, "magnetic_order": "none", "formation_energy_with_spin_orbit_eV_per_atom": -0.924, "band_gap_with_spin_orbit_eV": 0.58, "least_direct_gap_with_spin_orbit_eV": 0.83, "dimensions_of_bonding": 3, "is_polar": false, "nearest_neighbours_Å": {"Ga–Te": 2.62, "Ba–Te": 3.57}, "neighbours": {"Ba": "8 Te (4 at 3.57 and 4 at 3.58 Å)", "Ga": "4 Te (1 at 2.62, 2 at 2.64 and 1 at 2.66 Å) [GaTe₄ tetrahedron, angles 100 to 116°]", "Te1": "2 Ga at 2.64 Å (79° apart) and 2 Ba at 3.58 Å", "Te2": "2 Ga at 2.62 and 2.66 Å (80° apart) and 2 Ba at 3.57 Å"}, "shortest_distances_of_other_pairs_Å": {"Ga–Ga": 3.36}, "lowest_mixture_of_other_formulas": [{"formula": "BaGa4Te7", "space_group": "Pmn2_1", "share_of_atoms": 0.857, "formation_energy_eV_per_atom": -0.679, "structure_is_by_analogy": true}, {"formula": "BaTe", "space_group": "Fm-3m", "share_of_atoms": 0.143, "formation_energy_eV_per_atom": -2.114, "structure_is_from": "the Materials Project"}], "energy_above_that_mixture_meV_per_atom": -47}, "notes_on_the_results": {"notes": ["Through its 8 Te, Ba shares edges with 2 Ba and 4 Ga, and corners with 4 Ba and 8 Ga. Through its 4 Te, Ga shares edges with 2 Ba and 2 Ga, and corners with 4 Ba.", "Another structure of this formula, one built by analogy with a form of BaAl₂Te₄, in space group P4/nbm, lies 1 meV per atom below the crystal, which counts as a tie, and has nearly the same volume.", "The relaxed crystal is itself among the listed phases, one built by analogy with a form of SrGa₂Te₄.", "No moments survive from a start with parallel spins.", "The band gap is indirect, from the zone-boundary point k = (0, 0, 0.5) to the zone-boundary point k = (0, 1, 0). The least direct gap lies at the zone-boundary point k = (0, 1, 0). Here k is in the reciprocal axes of the conventional cell."]}, "run_times": {"relaxation_and_ground_state": ["The learned potential PET-MAD, first guess at the structure, which DFT may not use (14 atoms): 13 s on 4 vCPUs (AMD EPYC).", "r²SCAN+rVV10 single point, 2 runs (14 atoms, 24 k-points): 19 s and 29 s (spin-polarised) on 4 vCPUs (AMD EPYC).", "r²SCAN+rVV10 single point (14 atoms, 108 k-points): 13 s on 16 vCPUs (AMD EPYC).", "r²SCAN+rVV10 relaxation (14 atoms, 48 k-points, 6 steps): 17 s on 16 vCPUs (AMD EPYC).", "r²SCAN+rVV10 single point with band energies, 2 runs (14 atoms, 48 k-points): 13 s (bands at 21 k-points) and 22 s (bands at 56 k-points) on 16 vCPUs (AMD EPYC).", "r²SCAN+rVV10+SOC single point with band energies, 2 runs (14 atoms, 24 k-points): 18 s (bands at 11 k-points) and 29 s (with a search for the band edges over many further k-points) on 16 vCPUs (AMD EPYC).", "Together these used 34 vCPU-minutes."]}}